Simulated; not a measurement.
{"formula": "CrCoRh4Ga2", "space_group": "P4/mmm", "property": "Bader charges", "method": {"name": "r²SCAN, with Bader's analysis of the density", "program": "our DFT code", "known_error": "In our tests on over 100 crystals, our DFT code's and VASP's mean charges of an element differed by 0.01 e in the median, and by about 0.3 e at most, in perchlorates, where our DFT code's match a calculation with all the electrons."}, "notes": ["A Bader charge is not an oxidation state: in a salt it's usually smaller, and in an alloy it also counts how the atoms share the space.", "Our own script averages the atoms' charges, and gives any maximum of the density on a bond between two like atoms of a non-metal or metalloid to those atoms.", "Electrons between the atoms, as in an electride, count as an atom's unless the density has a maximum there.", "The remaining notes are on the crystal's structure and ground state.", "r²SCAN puts the magnetic metals Cr, Fe and Co too low in energy beside many of their compounds, so one that has been made can seem unstable, most of all where that element is among its competing phases.", "r²SCAN can give a metal moments that are too large, or that the real one lacks, and can choose the wrong order."], "values": {"mean_charges_e": {"Cr": 1.01, "Co": 0.43, "Rh": -0.65, "Ga": 0.58}, "mean_basin_volumes_Å3": {"Cr": 9.5, "Co": 10.4, "Rh": 16.2, "Ga": 10.9}}, "structure": {"cell": {"a": 4.212, "c": 5.997}, "sites": [["Cr", "1a", 0, 0, 0], ["Co", "1d", 0.5, 0.5, 0.5], ["Rh", "4i", 0, 0.5, 0.2492], ["Ga", "1b", 0, 0, 0.5], ["Ga", "1c", 0.5, 0.5, 0]], "relaxed_in": "r²SCAN", "starting_structure": "a calculated one from the Open Quantum Materials Database"}, "ground_state": {"method": "r²SCAN", "program": "our DFT code", "energy_above_hull_meV_per_atom": 10, "magnetic_order": "ferromagnetic"}, "run_times": {"this_property": ["Our DFT code, r²SCAN single point with Bader charges (8 atoms, 864 k-points, spin-polarised): 1.8 min on 4 vCPUs (AMD EPYC)."]}}